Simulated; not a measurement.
{"formula": "SrMoO3", "space_group": "C2/m", "property": "a calculation that gave no result", "of": {"calculation": "magnetocrystalline anisotropy", "settings": {"functional": "r2SCAN", "self-consistent": false}}, "method": {"name": "magnetocrystalline anisotropy, for the crystal as relaxed in r²SCAN+U (U = 2.7 eV on Mo)", "program": "dft"}, "notes": ["The remaining notes are on the crystal's structure and ground state.", "The gap in r²SCAN+U may be too narrow, but a U on Mo or W can also open a gap in a crystal that is really a metal.", "r²SCAN+U can choose the wrong magnetic order, or give one to a crystal that really has none.", "With a U, an order of the d orbitals can distort a crystal far more than it really does."], "caution": "The crystal's structure or ground state is in some doubt; see the notes after the results.", "structure": {"cell": {"a": 7.875, "b": 8.085, "c": 5.596, "beta": 133.93}, "sites": [["Sr", "4i", 0.2489, 0, 0.4987], ["Mo", "4e", 0.25, 0.25, 0], ["O", "4g", 0, 0.2219, 0], ["O", "4h", 0, 0.2145, 0.5], ["O", "4i", 0.3063, 0, 0.0577]], "relaxed_in": "r²SCAN+U (U = 2.7 eV on Mo)", "starting_structure": "a calculated one from the Materials Project"}, "ground_state": {"method": "r²SCAN+U", "program": "dft", "energy_above_hull_meV_per_atom": 9, "magnetic_order": "antiferromagnetic"}, "notes_on_the_results": {"notes": ["The anisotropy is not settled, since r²SCAN loses the gap that the crystal has in its ground state. The finest k-mesh has 196 points, with a smearing of 0.1 eV.", "The remaining notes are on the crystal's structure and ground state.", "The crystal's relaxation began in space group Imma with 10 atoms in the primitive cell, and didn't keep that symmetry.", "The crystal lies 9 meV per atom above another structure of this formula, one from the Materials Project in space group P-1.", "Against the structure on which the magnetic orders were first compared, the lowest one's relaxation strains the crystal by up to 1.3% and shifts atoms by up to 0.08 Å."]}, "run_times": {"this_calculation": ["r²SCAN single point with force-theorem magnetic anisotropy, stopped by an error (20 atoms, 75 k-points, spin-polarised): 51 s on 16 vCPUs (Intel Xeon).", "r²SCAN single point, 2 runs (20 atoms, spin-polarised): 15 s (75 k-points) and 58 s (196 k-points) on 16 vCPUs (AMD EPYC).", "pymatgen, Ewald sums of magnetic dipoles: 1 s on 4 vCPUs (AMD EPYC).", "Together these used 33 vCPU-minutes."]}}